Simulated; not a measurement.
{"title": "Co-reactant's ligand exchange, on α-cristobalite SiO₂(101) with 4.9 single silanols per nm²: first AlEt₃ monomer binds at O–H and loses Et as C₂H₆; then H₂O replaces the grafted group's Et with OH, releasing C₂H₆; and in this step H₂O replaces the grafted group's Et with OH, releasing C₂H₆", "sort": "co-reactant's ligand exchange", "process": "Steps of this sort occur in a co-reactant's half-cycle of atomic layer deposition. These molecules and this surface are one of many combinations that were calculated for comparison, and need not be a working process.", "equation": "O–AlEt(OH)* + H₂O → O–Al(OH)₂* + C₂H₆", "notation": "A star marks what is bound to the surface. The atoms before a grafted atom count the surface's hydrogens that its ligands have taken, and it may be bonded to more. Et is ethyl.", "surface": "α-cristobalite SiO₂(101) with 4.9 single silanols per nm², carrying the product of O–H* + AlEt₃ → O–AlEt₂* + C₂H₆, and then of O–AlEt₂* + H₂O → O–AlEt(OH)* + C₂H₆. Its Al atom is bonded to one O and one OH of the face's own", "molecules": ["AlEt₃, triethylaluminium", "H₂O, water", "C₂H₆, ethane"], "series": [{"series": "on α-cristobalite SiO₂(101) with 4.9 single silanols per nm²: first MEt₃ binds at O–H and loses Et as C₂H₆; then H₂O replaces the grafted group's Et with OH, releasing C₂H₆; and in this step H₂O replaces the grafted group's Et with OH, releasing C₂H₆", "what_changes": "the central atom M", "here": "Al"}, {"series": "on α-cristobalite SiO₂(101) with 4.9 single silanols per nm²: first AlL₃ binds at O–H and loses L as HL; then H₂O replaces the grafted group's L with OH, releasing HL; and in this step H₂O replaces the grafted group's L with OH, releasing HL", "what_changes": "the ligand L", "here": "Et"}, {"series": "on α-cristobalite SiO₂(101) with 4.9 single silanols per nm²: H₂O replaces one Et of grafted AlEt₃ monomer after another", "what_changes": "the number of ligands already replaced", "here": 1}], "method": {"slab": "The slab was cut from the bulk crystal, with two sheets of tetrahedra. Its lowest layers are held at the bulk's places, and their cut bonds are capped with H. Its top was annealed with the learned potential PET-MAD-S 1.6, and r²SCAN+rVV10 then chose among several forms. The cell has r²SCAN+rVV10's own lattice constants. For this record DFT relaxed all but the 40 held atoms of the slab's 121 (AlSi₃₂C₂H₂₁O₆₅), in a periodic cell of 12.86 by 12.86 Å at 99° (1.63 nm²) that is 25 Å high. Any DFT that went into making the slab beforehand, as for its lattice constants, was done in our DFT code, another plane-wave PAW code.", "dft": "Plane-wave PAW DFT in VASP 6.6.1, with a cutoff of 500 eV, the Γ point alone, Gaussian smearing of 0.01 eV and a dipole correction. Each gas is one molecule in a box, at the same cutoff. The PAW datasets are VASP's Al, C_GW_new, H_GW, O_GW_new and Si, whose projectors are applied in real space on slabs. Structures were converged on r²SCAN+rVV10's own forces, to 0.03 eV/Å unless a doubt says otherwise, by our optimiser, in which a learned potential only chooses the next point. Each energy is then a single point from a fresh start, with its total moment held at a whole number. Where a closed shell on a slab had orbitals that polarise easily, or a narrow gap, a start with opposed moments was tried too, and a triplet if that won, if the gap was narrow or, in r²SCAN+rVV10, if one atom had filled and empty levels close together. A molecule with a small gap was tried at other total moments. Other methods began from r²SCAN+rVV10's moments, and on a slab kept an open shell's total. The lowest state is given, and that search can miss a lower one. The values in HSE06-D3(BJ), rev-vdW-DF2 and RPBE are such single points on r²SCAN+rVV10's structures, and not those methods' own minima or saddles. RPBE has no dispersion term, so can put a state that dispersion binds, as it does a large adsorbed molecule, far too high. Short launches in RPBE start each run, seed its spins, and print the charges of r²SCAN+rVV10's orbitals, which they then hold still. Their energies and forces, of which VASP can warn, aren't used.", "search": "Paths were searched with the potential PET-MAD (PET-MAD-S 1.6, learned from r²SCAN without spin), with D3(BJ) added. From 3 choices of reacting atoms it relaxed 224 poses with the bonds half made, tried to climb from 32 of them to saddles, and drove the bonds from 20 other starts, and found 43 paths, repeats included. The choices were of these sorts: at the grafted Al, with the molecule's hydrogen going straight to the Et; at the grafted Al, with the molecule's proton passed on by an OH bonded to one Si; at the grafted Al, with the molecule's proton passed on by an OH bonded to one Al and one Si. A second learned potential made 164 further searches for saddles and relaxed 200 poses of the adsorbed gas. The path that is given began as the second potential's proposal. 10 of the lowest paths were then tried in DFT. The record gives one that runs downhill from the gas if there is one, and otherwise the lowest, preferring those without side reactions. Each saddle has a negative curvature in DFT, and was followed down on both sides. A lower path, or another reaction altogether, may exist. Any barrier between the gas and the path's start wasn't searched for in DFT.", "clusters": "A value “on a cluster” is the slab's in HSE06-D3(BJ), plus the named method's less HSE06-D3(BJ)'s on C2H17AlO5Si2, which is cut from each structure around the reacting atoms, with H on its 7 cut bonds. A gas is its own cluster. Those runs are PySCF's, all-electron and scalar-relativistic (X2C), with density fitting and no counterpoise correction. The functionals are in x2c-TZVPPall with added diffuse functions, and the VV10 and rVV10 terms are evaluated on densities that were converged without them. CCSD(T) is on restricted Hartree–Fock orbitals in x2c-TZVPPall, with a frozen core, and without the empty natural orbitals that MP2 and HSE06 hardly fill. MP2 adds those orbitals and the step to x2c-QZVPPall with diffuse functions, without extrapolating. Whatever the cluster leaves out, such as most of a molecule's binding by dispersion, stays the hybrid's. As a test of the cut, the change from r²SCAN+rVV10 to HSE06-D3(BJ) in the barrier differs by 0.00 eV between cluster and slab, or 0% of that value. In six other cases, ωB97M-V's values on a cluster lay a mean 0.07 eV (6%) from its values on the whole slab in our DFT code, mostly binding more, and 0.19 eV (25%) for one adsorption.", "zero_point_terms": "They are harmonic, from the vibrations of 17 atoms at and around the reacting bonds, with all the others held. Each is for r²SCAN+rVV10's own states, and needn't suit a method whose value is between others. DFT's are from central differences of 0.03 Å, which soften the turning of an X–H, so that a free H₂'s or HF's reads up to about 200i cm⁻¹. "}, "known_errors": ["This sort of step missed our check against measurements. Against 4 measured apparent activation energies, of silanes with silica's OH and of water with Al–CH₃, with zero-point terms added, r²SCAN+rVV10 was off by 0.27 eV on average (31% of their mean size), and too low in 2. On the same structures the error was 0.26 eV (30%) in HSE06-D3(BJ), 0.28 eV (33%) in rev-vdW-DF2, 0.48 eV (56%) in RPBE. Of 5 differences over 0.3 eV between those cases, r²SCAN+rVV10 had the right sign in 3, and was off by 0.45 eV (55%) on average. One reference was measured in supercritical CO₂, and one is our slope through two measured rates. No barrier of a metal precursor, or on a nitride, was checked. As a rough test of energies, one molecule's ligand exchanges in r²SCAN+rVV10 released this share of a whole cycle's measured heat, which includes the film's condensation: 72% for Al₂O₃. These checks, and any counts of repeated searches, are from calculations in our DFT code, another code. On our DFT code's structures for 81 cases, VASP's barriers and energies differed from that code's by a mean 0.016 eV in r²SCAN+rVV10 (1.4% of their mean size), by 0.009 eV or less in HSE06-D3(BJ) and RPBE (under 1%), and by 0.031 eV in rev-vdW-DF2 (3%). In the 38 quickest of 64 cases that were repeated whole, r²SCAN+rVV10's values differed by a median 0.013 eV (1%). But three of those searches ended with another path or site, and had values up to fourfold, or 1.5 eV, apart.", "In 97 random steps of this kind, searched with one potential, a second search with twice the tries found a path more than 0.1 eV lower, or one with no barrier, in 16, where barriers averaged 0.9 eV. Three slower ones hadn't ended, and neither search can find a mechanism that wasn't among its routes.", "In our DFT code, a finer k-mesh moved barriers and reaction energies by under 0.01 eV on average (under 1%), and by 0.17 eV at most.", "Energies are electronic ones, extrapolated to no smearing, with no zero-point, thermal or entropy terms and no spin–orbit coupling. They hold for this slab and coverage, and the slab's size wasn't varied for this case."], "reacting_bonds": {"site_and_mechanism": "at the grafted Al, with the molecule's proton passed on by an OH bonded to one Al and one Si", "bonds_to_form": ["Al112–O122", "H123–O104", "H108–C114"], "bonds_to_break": ["O122–H123", "O104–H108", "Al112–C114"]}, "outcome": "One saddle was found on the path.", "values": [{"quantity": "barrier", "definition": "The energy of the saddle less that of the path's start.", "eV": {"r²SCAN+rVV10": 1.3, "CCSD(T) on a cluster": 1.56, "HSE06-D3(BJ)": 1.42, "rev-vdW-DF2": 1.3, "RPBE": 1.46, "ωB97M-V on a cluster": 1.53}, "agreement": "The slab's 3 methods with dispersion span 0.12 eV, or 9% of r²SCAN+rVV10's value.", "zero_point_term_to_add_eV": {"r²SCAN+rVV10": -0.14}}, {"quantity": "saddle's energy from the gas", "definition": "The energy of the saddle less that of the reactants apart. It's negative where the saddle lies below the gas's level.", "eV": {"r²SCAN+rVV10": 0.19, "CCSD(T) on a cluster": 0.53, "HSE06-D3(BJ)": 0.34, "rev-vdW-DF2": 0.3, "RPBE": 0.65, "ωB97M-V on a cluster": 0.47}, "agreement": "The slab's 3 methods with dispersion agree on the sign, and span 0.15 eV, or 79% of r²SCAN+rVV10's value. RPBE, without dispersion, has the same sign as r²SCAN+rVV10.", "zero_point_term_to_add_eV": {"r²SCAN+rVV10": -0.02}}, {"quantity": "reverse barrier", "definition": "The energy of the saddle less that of the path's end.", "eV": {"r²SCAN+rVV10": 2.04, "CCSD(T) on a cluster": 2.37, "HSE06-D3(BJ)": 2.08, "rev-vdW-DF2": 1.98, "RPBE": 2.06, "ωB97M-V on a cluster": 2.28}, "agreement": "The slab's 3 methods with dispersion span 0.10 eV, or 5% of r²SCAN+rVV10's value.", "zero_point_term_to_add_eV": {"r²SCAN+rVV10": -0.09}}, {"quantity": "adsorption energy", "definition": "The energy of the path's start less that of the reactants apart. It's negative where the gas binds. The value includes a change of the surface's own, in which O104–Al112 parted. Only places near the reacting sites were searched.", "eV": {"r²SCAN+rVV10": -1.11, "CCSD(T) on a cluster": -1.03, "HSE06-D3(BJ)": -1.08, "rev-vdW-DF2": -1.01, "RPBE": -0.81, "ωB97M-V on a cluster": -1.06}, "agreement": "The slab's 3 methods with dispersion agree on the sign, and span 0.10 eV, or 9% of r²SCAN+rVV10's value. RPBE, without dispersion, has the same sign as r²SCAN+rVV10.", "zero_point_term_to_add_eV": {"r²SCAN+rVV10": 0.12}}, {"quantity": "reaction energy", "definition": "The energy of the products apart less that of the reactants apart. It's negative where the step releases energy. The surface after was relaxed from this path's end, and may not be in its lowest form.", "eV": {"r²SCAN+rVV10": -1.58, "CCSD(T) on a cluster": -1.56, "HSE06-D3(BJ)": -1.45, "rev-vdW-DF2": -1.43, "RPBE": -1.58, "ωB97M-V on a cluster": -1.53}, "agreement": "The slab's 3 methods with dispersion agree on the sign, and span 0.15 eV, or 9% of r²SCAN+rVV10's value. RPBE, without dispersion, has the same sign as r²SCAN+rVV10.", "zero_point_term_to_add_eV": {"r²SCAN+rVV10": 0.06}}, {"quantity": "reaction energy before anything leaves", "definition": "The energy of the path's end less that of the reactants apart.", "eV": {"r²SCAN+rVV10": -1.85, "CCSD(T) on a cluster": -1.84, "HSE06-D3(BJ)": -1.74, "rev-vdW-DF2": -1.68, "RPBE": -1.41, "ωB97M-V on a cluster": -1.81}, "agreement": "The slab's 3 methods with dispersion agree on the sign, and span 0.17 eV, or 9% of r²SCAN+rVV10's value. RPBE, without dispersion, has the same sign as r²SCAN+rVV10.", "zero_point_term_to_add_eV": {"r²SCAN+rVV10": 0.07}}, {"quantity": "desorption energy of what leaves", "definition": "The energy of the products apart less that of the path's end. It includes the surface's relaxation afterwards, and no barrier to it was searched for.", "eV": {"r²SCAN+rVV10": 0.28, "CCSD(T) on a cluster": 0.28, "HSE06-D3(BJ)": 0.29, "rev-vdW-DF2": 0.25, "RPBE": -0.17, "ωB97M-V on a cluster": 0.29}, "agreement": "The slab's 3 methods with dispersion agree on the sign, and span 0.04 eV, or 14% of r²SCAN+rVV10's value. RPBE, without dispersion, has the opposite sign to r²SCAN+rVV10.", "zero_point_term_to_add_eV": {"r²SCAN+rVV10": -0.01}}], "rate_constants": {"about": "log₁₀ of rates in s⁻¹ over one saddle at one site, by harmonic transition-state theory. Each takes its method's energies, and r²SCAN+rVV10's quantum vibrations of the atoms that the zero-point terms cover, with those under 50 cm⁻¹ raised to that. The spread is that of the methods with dispersion. It isn't the whole error, since tunnelling, other paths, anharmonic motion and the other atoms' entropy are left out. None is given where a barrier is too low for the theory, or from a molecule that the method binds by under 3kT. They haven't been checked against measurements, and aren't rates of growth or etching.", "tables": [{"of": "From the gas over the saddle. It's for a free site and an ideal gas at 1 Torr, and holds while adsorbed molecules mostly desorb again. None is given where they would mostly fill the site.", "rates": [{"celsius": 200, "log10_per_second": {"r²SCAN+rVV10": null, "CCSD(T) on a cluster": -3.3, "HSE06-D3(BJ)": -1.3, "rev-vdW-DF2": -0.8, "RPBE": -4.6, "ωB97M-V on a cluster": -2.7}}, {"celsius": 300, "log10_per_second": {"r²SCAN+rVV10": 0.6, "CCSD(T) on a cluster": -2.4, "HSE06-D3(BJ)": -0.7, "rev-vdW-DF2": -0.4, "RPBE": -3.5, "ωB97M-V on a cluster": -1.9}, "spread_in_decades": 3.0}, {"celsius": 400, "log10_per_second": {"r²SCAN+rVV10": 0.8, "CCSD(T) on a cluster": -1.8, "HSE06-D3(BJ)": -0.3, "rev-vdW-DF2": 0.0, "RPBE": -2.7, "ωB97M-V on a cluster": -1.3}, "spread_in_decades": 2.6}]}, {"of": "From the path's start over the saddle. The molecule can desorb instead, so this doesn't rank gases by how readily they react.", "rates": [{"celsius": 100, "log10_per_second": {"r²SCAN+rVV10": -3.2, "CCSD(T) on a cluster": -6.6, "HSE06-D3(BJ)": -4.8, "rev-vdW-DF2": -3.2, "RPBE": -5.3, "ωB97M-V on a cluster": -6.2}, "spread_in_decades": 3.4}, {"celsius": 200, "log10_per_second": {"r²SCAN+rVV10": 0.2, "CCSD(T) on a cluster": -2.6, "HSE06-D3(BJ)": -1.1, "rev-vdW-DF2": 0.2, "RPBE": -1.5, "ωB97M-V on a cluster": -2.2}, "spread_in_decades": 2.8}, {"celsius": 300, "log10_per_second": {"r²SCAN+rVV10": 2.3, "CCSD(T) on a cluster": 0.1, "HSE06-D3(BJ)": 1.3, "rev-vdW-DF2": 2.3, "RPBE": 0.9, "ωB97M-V on a cluster": 0.4}, "spread_in_decades": 2.2}, {"celsius": 400, "log10_per_second": {"r²SCAN+rVV10": 3.9, "CCSD(T) on a cluster": 1.9, "HSE06-D3(BJ)": 3.0, "rev-vdW-DF2": 3.9, "RPBE": 2.7, "ωB97M-V on a cluster": 2.2}, "spread_in_decades": 2.0}]}, {"of": "Backwards from the path's end over the saddle. The molecule can desorb instead, so this doesn't rank gases by how readily they react.", "rates": [{"celsius": 100, "log10_per_second": {"r²SCAN+rVV10": -15.5, "CCSD(T) on a cluster": -19.8, "HSE06-D3(BJ)": -15.9, "rev-vdW-DF2": -14.6, "RPBE": null, "ωB97M-V on a cluster": -18.7}, "spread_in_decades": 5.2}, {"celsius": 200, "log10_per_second": {"r²SCAN+rVV10": -10.1, "CCSD(T) on a cluster": -13.5, "HSE06-D3(BJ)": -10.4, "rev-vdW-DF2": -9.4, "RPBE": null, "ωB97M-V on a cluster": -12.6}, "spread_in_decades": 4.1}, {"celsius": 300, "log10_per_second": {"r²SCAN+rVV10": -6.5, "CCSD(T) on a cluster": -9.3, "HSE06-D3(BJ)": -6.8, "rev-vdW-DF2": -6.0, "RPBE": null, "ωB97M-V on a cluster": -8.6}, "spread_in_decades": 3.3}, {"celsius": 400, "log10_per_second": {"r²SCAN+rVV10": -4.0, "CCSD(T) on a cluster": -6.4, "HSE06-D3(BJ)": -4.3, "rev-vdW-DF2": -3.6, "RPBE": null, "ωB97M-V on a cluster": -5.8}, "spread_in_decades": 2.8}]}]}, "notes": ["A separate search over sites and conformers found no product of this equation alone that lies more than 0.05 eV below this path's.", "This hydroxide can react further. The reaction energy leaves that out.", "HSE06-D3(BJ)'s exact exchange is on VASP's coarser grid (PRECFOCK = Fast). "], "states": {"about": "All of these are r²SCAN+rVV10's, unless a key names another method. An atom's number is its place in the cell, and a bonded neighbour is any atom within about 1.3 times the sum of the covalent radii, which at a saddle can be a mere contact. Energies count from the surface before the step, with any arriving gas far away. An imaginary wavenumber is from DFT's curvature along a direction that the optimiser's model gave, so its size is roughly a lower limit. Stiff vibrations are the harmonic ones above 1300 cm⁻¹, of the atoms around the reacting bonds alone. A slab's gap and edges are those of the whole thin slab at its k-points, surface states and underside included, so they aren't the material's own. Where a molecule has no bound empty level, its LUMO is a state of its box. The dipole is the whole cell's, and is positive where its positive end is on top. Bader's charges are from VASP's smooth valence density, in basins that critic2 found, and in tests lay up to 0.23 e from those of our DFT code (about 6% of Si's, and 10% of H's). ", "in_order": [{"state": "the surface before the step", "is": "a minimum", "lengths_Å": {"H108–C114": 2.95, "O104–H108": 0.98, "Al112–C114": 1.95}, "bonded_neighbours_Å": {"O104": "H108 0.98, Si81 1.69, Al112 1.98", "H108": "O104 0.98", "Al112": "O98 1.73, O120 1.74, O104 1.98, C114 1.95", "C114": "H119 1.10, H118 1.10, C113 1.54, Al112 1.95"}, "bader_charges_e": {"O104": -1.53, "H108": 0.69, "Al112": 2.42, "C114": -0.66}, "gap_eV": {"r²SCAN+rVV10": 4.94, "HSE06-D3(BJ)": 5.81}, "band_edges_from_the_vacuum_eV": {"r²SCAN+rVV10": {"highest_filled": -6.4, "lowest_empty": -1.46}, "HSE06-D3(BJ)": {"highest_filled": -7.08, "lowest_empty": -1.27}}, "dipole_e_Å": 0.06}, {"state": "the arriving gas", "is": "a molecule of H₂O", "lengths_Å": {"O122–H123": 0.96}, "stiff_vibrations_per_cm": [1629, 3778, 3882], "bonded_neighbours_Å": {"O122": "H123 0.96, H124 0.96", "H123": "O122 0.96"}, "bader_charges_e": {"O122": -1.25, "H123": 0.62}, "homo_lumo_gap_eV": {"r²SCAN+rVV10": 7.19, "HSE06-D3(BJ)": 7.95}}, {"state": "the path's start", "is": "a minimum", "energy_eV": -1.11, "lengths_Å": {"Al112–O122": 1.89, "H123–O104": 1.79, "H108–C114": 4.69, "O122–H123": 0.99, "O104–H108": 0.97, "Al112–C114": 1.95}, "bonded_neighbours_Å": {"O104": "H108 0.97, Si81 1.64", "H108": "O104 0.97", "Al112": "O98 1.71, O120 1.79, O122 1.89, C114 1.95", "C114": "H119 1.10, H118 1.10, C113 1.54, Al112 1.95", "O122": "H123 0.99, H124 0.99, Al112 1.89", "H123": "O122 0.99"}, "bader_charges_e": {"O104": -1.48, "H108": 0.69, "Al112": 2.42, "C114": -0.62, "O122": -1.4, "H123": 0.69, "sum over the atoms from the gas": -0.03}, "gap_eV": {"r²SCAN+rVV10": 5.05, "HSE06-D3(BJ)": 5.86}, "dipole_e_Å": 0.22, "other_bonds_since_the_reactants": "O104–Al112 parted"}, {"state": "the saddle", "is": "a saddle", "energy_eV": 0.19, "lengths_Å": {"Al112–O122": 1.83, "H123–O104": 1.55, "H108–C114": 1.38, "O122–H123": 1.03, "O104–H108": 1.29, "Al112–C114": 2.05}, "angles_deg": {"H123–O122–Al112": 102, "C114–Al112–O122": 104, "O122–H123–O104": 151, "H108–O104–H123": 84, "O104–H108–C114": 163, "Al112–C114–H108": 72}, "imaginary_wavenumber_per_cm": 1114, "bonded_neighbours_Å": {"O104": "Si81 1.59", "H108": "C114 1.38", "Al112": "O120 1.70, O98 1.71, O122 1.83, C114 2.05", "C114": "H118 1.09, H119 1.10, H108 1.38, C113 1.54, Al112 2.05", "O122": "H124 0.99, H123 1.03, Al112 1.83", "H123": "O122 1.03"}, "bader_charges_e": {"O104": -1.48, "H108": 0.45, "Al112": 2.46, "C114": -0.65, "O122": -1.42, "H123": 0.69}, "gap_eV": {"r²SCAN+rVV10": 5.52, "HSE06-D3(BJ)": 6.3}, "dipole_e_Å": 0.13, "other_bonds_since_the_reactants": "O104–Al112 parted"}, {"state": "the path's end", "is": "a minimum", "energy_eV": -1.85, "lengths_Å": {"Al112–O122": 1.72, "H123–O104": 0.99, "H108–C114": 1.09, "O122–H123": 1.79, "O104–H108": 4.45, "Al112–C114": 3.85}, "bonded_neighbours_Å": {"O104": "H123 0.99, Si81 1.61", "H108": "C114 1.09", "Al112": "O98 1.70, O122 1.72, O120 1.74, O105 1.93", "C114": "H108 1.09, H118 1.09, H119 1.10, C113 1.52", "O122": "H124 0.96, Al112 1.72", "H123": "O104 0.99"}, "bader_charges_e": {"O104": -1.5, "H108": 0.03, "Al112": 2.49, "C114": 0.04, "O122": -1.44, "H123": 0.68}, "gap_eV": {"r²SCAN+rVV10": 6.35, "HSE06-D3(BJ)": 7.39}, "dipole_e_Å": 0.2, "other_bonds_since_the_reactants": "O105–Al112 formed, and O104–Al112 parted"}, {"state": "the surface after the step", "is": "a minimum", "lengths_Å": {"Al112–O122": 1.72, "H123–O104": 0.99, "O122–H123": 1.79}, "stiff_vibrations_per_cm": [3343, 3874, 3879], "bonded_neighbours_Å": {"O104": "H123 0.99, Si81 1.61", "Al112": "O98 1.70, O122 1.72, O120 1.74, O105 1.93", "O122": "H124 0.96, Al112 1.72", "H123": "O104 0.99"}, "bader_charges_e": {"O104": -1.49, "Al112": 2.49, "O122": -1.45, "H123": 0.68}, "gap_eV": {"r²SCAN+rVV10": 6.35, "HSE06-D3(BJ)": 7.36}, "band_edges_from_the_vacuum_eV": {"r²SCAN+rVV10": {"highest_filled": -7.74, "lowest_empty": -1.39}, "HSE06-D3(BJ)": {"highest_filled": -8.65, "lowest_empty": -1.29}}, "dipole_e_Å": 0.25, "other_bonds_since_the_reactants": "O105–Al112 formed, and O104–Al112 parted"}, {"state": "the leaving gas", "is": "a molecule of C₂H₆", "lengths_Å": {"H108–C114": 1.09}, "bonded_neighbours_Å": {"H108": "C114 1.09", "C114": "H108 1.09, H118 1.09, H119 1.09, C113 1.52"}, "bader_charges_e": {"H108": -0.01, "C114": 0.11}, "homo_lumo_gap_eV": {"r²SCAN+rVV10": 8.34, "HSE06-D3(BJ)": 8.75}}]}, "structures": {"about": "Positions in Å of the reacting groups and the atoms that hold them, with the vacuum along +z. The slab is periodic in its plane, so two bonded atoms may be printed a cell apart. The minima and saddles are r²SCAN+rVV10's.", "the path's start": "Si81 5.07 12.27 12.76; O98 1.12 11.20 13.81; O104 4.77 11.63 14.25; O105 1.36 14.87 14.31; H108 4.87 10.67 14.33; Al112 0.99 11.79 15.41; C113 -0.05 9.32 16.51; C114 0.91 10.48 16.84; H115 -0.06 8.56 17.29; H116 -1.08 9.68 16.38; H117 0.23 8.83 15.58; H118 1.92 10.08 17.02; H119 0.63 10.94 17.80; O120 -0.22 13.10 15.44; O122 2.58 12.82 15.49; H123 3.38 12.39 15.09; H124 2.43 13.68 15.02", "the saddle": "Si81 5.04 12.30 12.86; O98 1.36 11.21 13.84; O104 4.75 11.80 14.34; O105 1.23 14.84 14.26; H108 4.00 10.94 14.94; Al112 2.01 11.45 15.41; C113 2.59 8.83 15.66; C114 3.47 10.08 15.89; H115 2.83 8.05 16.39; H116 1.51 9.02 15.74; H117 2.77 8.43 14.66; H118 4.51 9.76 15.81; H119 3.40 10.43 16.93; O120 0.88 11.57 16.67; O122 2.90 13.06 15.45; H123 3.78 12.83 14.98; H124 2.43 13.81 15.02", "the path's end": "Si81 5.05 12.22 12.82; O98 1.27 11.52 13.60; O104 4.80 11.52 14.24; O105 1.03 14.54 14.10; H108 1.36 8.82 15.09; Al112 1.20 12.74 14.79; C113 -0.69 9.33 15.58; C114 0.76 9.10 15.96; H115 -1.30 9.60 16.45; H116 -0.79 10.13 14.84; H117 -1.14 8.44 15.14; H118 0.86 8.30 16.70; H119 1.23 9.99 16.39; O120 -0.35 12.95 15.55; O122 2.70 12.68 15.63; H123 4.09 11.90 14.81; H124 2.94 13.27 16.35"}, "run_times": ["search for the lowest product with the learned potential PET-MAD and D3(BJ), 3 runs (124 to 134 atoms): 533 to 636 s each on 16 vCPUs (AMD EPYC, Intel Xeon).", "first guesses at the step's saddles with the learned potential PET-MAD and D3(BJ), 3 runs (124 to 134 atoms): 420 to 727 s each on 16 vCPUs (AMD EPYC).", "relaxations with a learned potential, and not DFT, 4 runs (116 to 126 atoms): 32 to 60 s each on one shared H100.", "checks of the proposed structures with the learned potential PET-MAD and D3(BJ), 4 runs (124 to 134 atoms): 61 to 456 s each on 8 vCPUs (AMD EPYC, Intel Xeon).", "search for the step's paths with the learned potential PET-MAD and D3(BJ) (124 atoms): 5,565 s on 16 vCPUs (AMD EPYC).", "searches for saddles and their ends with a learned potential, and not DFT, 3 runs (124 atoms): 35 to 320 s each on one shared H100.", "single points of a molecule or a capped cluster in HSE06-D3(BJ), ωB97M-V, r²SCAN+rVV10, in a triple-zeta basis, in PySCF, 7 runs (3 to 27 atoms): 15 to 201 s each on 8 vCPUs (AMD EPYC).", "CCSD(T) of a molecule or a capped cluster in a triple-zeta basis, with MP2 in a quadruple-zeta one, in PySCF, 5 runs (19 to 27 atoms): 448 to 1,999 s each on 16 vCPUs (AMD EPYC, Intel Xeon).", "CCSD(T) of a molecule or a capped cluster in a triple-zeta basis, with MP2 in a quadruple-zeta one, in PySCF, 2 runs (3 to 8 atoms): 9 to 15 s each on 8 vCPUs (AMD EPYC)."]}